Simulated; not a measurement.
{"formula": "CuSCN", "space_group": "R3m", "property": "core-level binding energy in X-ray photoemission", "of": {"line": "C 1s"}, "method": {"name": "HSE06 without the valence electrons' spin–orbit coupling, with a core electron taken out of one atom in a supercell of 64 atoms, and the valence electrons relaxed (ΔSCF)", "program": "dft", "known_error": "In our tests without moments, this calculation in HSE06 missed 25 measured lines of B to Ti by 0.45 eV on average, mostly on the low side."}, "notes": ["The hole leaves the supercell charged. The DFT code adds 0.45 eV for its periodic images, with the electrons' permittivity of 3.8 to 6.2 that it gives in r²SCAN.", "Counted from the valence band's top, an energy tells as much of that top as of the atom's charge, and a spectrum that is counted from the Fermi level would lie higher.", "The energies are the calculation's own, with no measured line to set their scale. In the supercell, the DFT code's search for a lower state of the electrons was off. Satellites, vibrations and surfaces are left out.", "The remaining notes are on the crystal's structure and ground state.", "r²SCAN puts Cu's and Ag's filled d levels too high, so such a compound's gap is typically 0.6 to 1.1 eV too narrow, and can close."], "values": {"binding_energy_from_the_valence_band_top_eV": 285.13, "counted_from": "the valence band's top"}, "structure": {"cell": {"a": 3.788, "c": 16.377}, "sites": [["Cu", "3a", 0, 0, 0], ["C", "3a", 0, 0, 0.1862], ["N", "3a", 0, 0, 0.115], ["S", "3a", 0, 0, 0.2876]], "relaxed_in": "r²SCAN", "starting_structure": "a calculated one from the Materials Project"}, "ground_state": {"method": "r²SCAN", "program": "dft", "energy_above_hull_meV_per_atom": 286, "magnetic_order": "none"}, "notes_on_the_results": {"notes": ["The same calculation in plain r²SCAN gives 285.77 eV. Part of that difference is the core's own, and alike in all of the element's crystals.", "The energies include +0.16 eV, by which a finer search of the k-points moves their zero in the ground state's own functional."]}, "run_times": {"this_property": ["HSE06 single point (4 atoms, 64 k-points): 4 s on 16 vCPUs (AMD EPYC).", "r²SCAN DFPT permittivity and Born charges with their ground state (4 atoms, 320 k-points, 320-point k-mesh for the density and further k-points of its own for the field's response): 24 s on 4 vCPUs (AMD EPYC).", "pydefect, image-charge correction: 3 s on 4 vCPUs (AMD EPYC).", "HSE06 ΔSCF core-level binding energy from a ground state and a spin-polarised core-hole run (64 atoms, 4 k-points): 14 min on 16 vCPUs (AMD EPYC).", "r²SCAN single point (4 atoms, 64 k-points): 5 s on 4 vCPUs (AMD EPYC).", "r²SCAN ΔSCF core-level binding energy from a ground state and a spin-polarised core-hole run (64 atoms, 4 k-points): 45 s on 16 vCPUs (AMD EPYC).", "Together these used 4.0 vCPU-hours."]}}